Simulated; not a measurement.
{"formula": "NaClO3", "space_group": "P2_13", "property": "relaxed structure and ground state", "method": {"name": "r²SCAN+rVV10", "program": "dft", "in_general": "The crystal is relaxed with density functional theory in a plane-wave PAW code, using r²SCAN+rVV10, with spin. That is r²SCAN, a meta-GGA functional, with the nonlocal rVV10 term for dispersion forces. DFT starts from a learned potential's guess (PET-MAD or PET-OMat) where that lies near the starting structure, and from the starting structure too where the guess goes far. A few collinear magnetic orders are tried wherever a moment survives, and the relaxation keeps the starting symmetry unless such an order lowers it. All this is at 0 K, for perfectly ordered crystals, without zero-point energy, spin–orbit coupling or a Hubbard U."}, "structure": {"cell": {"a": 6.477}, "sites": [["Na", "4a", 0.0699, 0.0699, 0.0699], ["Cl", "4a", 0.414, 0.414, 0.414], ["O", "12b", 0.0008, 0.2014, 0.4059]], "relaxed_in": "r²SCAN+rVV10", "starting_structure": "a measured one from the Crystallography Open Database", "before_relaxation": {"space_group": "P2_13", "cell": {"a": 6.57}, "sites": [["Na", "4a", 0.064, 0.064, 0.064], ["Cl", "4a", 0.417, 0.417, 0.417], ["O", "12b", 0, 0.197, 0.408]]}}, "values": {"volume_Å3_per_atom": 13.59, "density_g_per_cm3": 2.6, "formation_energy_eV_per_atom": -0.795, "cohesive_energy_eV_per_atom": 2.99, "band_gap_eV": 6.18, "least_direct_gap_eV": 6.18, "magnetic_order": "none"}, "measured": ["Measured at an unlisted temperature: a = 6.570 Å (Zeitschrift für Kristallographie 71, 517, 1929; COD 1010216). Cells that old were often given in kX units, and so may be 0.2% too short. The relaxed volume is 4.2% smaller. In the measured cell, the relaxed fractional coordinates put every atom within 0.07 Å of its measured place."], "notes_on_the_results": {"notes": ["Relaxed NaClO₃: space group P2_13, 20 atoms in the primitive cell, 13.59 Å³ per atom, 2.60 g/cm³", "Neighbours: Na has 6 O (3 at 2.38 and 3 at 2.43 Å) [NaO₆ octahedron, angles 84 to 105°]. Cl has 3 O at 1.50 Å. O has 1 Cl at 1.50 Å and 2 Na at 2.38 and 2.43 Å.", "Formation energy: −0.795 eV per atom, from bcc Na (space group Im-3m), Cl₂ molecules and O₂ molecules.", "Cohesive energy: 2.99 eV per atom, from free atoms. The elements' own are Na 1.13, Cl 1.31, O 2.85. The calculated values leave out spin–orbit coupling.", "Magnetism: no moments survive from a start with parallel spins.", "Band gap (r²SCAN+rVV10): 6.18 eV, direct, at a point near k = (0.4, 0, 0). Here k is in the reciprocal axes of the conventional cell."]}, "run_times": {"this_calculation": ["r²SCAN+rVV10 single point, 2 runs (20 atoms): 12 s (128 k-points) and 26 s (32 k-points, spin-polarised) on 4 vCPUs (AMD EPYC).", "r²SCAN+rVV10 relaxation (20 atoms, 32 k-points, 7 steps): 65 s on 4 vCPUs (AMD EPYC).", "r²SCAN+rVV10 single point with band energies (20 atoms, 32 k-points, bands at 33 k-points): 10 s on 16 vCPUs (AMD EPYC).", "r²SCAN+rVV10 single point with band energies, 2 runs (20 atoms, 32 k-points): 8 s (bands at 7 k-points) and 11 s (bands at 13 k-points) on 4 vCPUs (AMD EPYC).", "Together these used 11 vCPU-minutes."]}}